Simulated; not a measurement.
{"formula": "Rb4RuO5", "space_group": "C2", "property": "orbital make-up of the electronic states", "method": {"name": "r²SCAN, with Löwdin's projections of the states", "program": "our DFT code", "known_error": "In our tests on 61 crystals, our DFT code and VASP agreed within 0.05 eV on a centre and 1 point on a share nine times in ten, but another choice of orbitals often changes a share by 10 to 60% of itself, and typically moves a centre by 0.1 eV, or by 0.3 for an early metal's d and 0.7 for a metal's p."}, "notes": ["Our DFT code projects the states on free atoms' orbitals, made orthogonal by Löwdin's method, and our own script averages over energy, so counts and shares are approximate.", "A shell's centre is the mean energy of the middle 80% of its filled states, over all its element's atoms, and its marks are the means around their 10% and 90% points. Its count includes its share of the bonds, so a formally empty shell has one too.", "What a shell has below the lowest energy that is counted, as in the 2s bands of N, O and F, is left out, so its count can be short.", "Energies are from the valence-band top, and states are counted down to −12 eV, or −17 for Rb 4p. A shell may have gaps between its marks, so its centre is a mean and needn't be a level. Weight in a distant band can pull a mark far out, and the centre too.", "The shares of the highest filled and the lowest empty state are means over any states that are degenerate with them. Those within 0.3 eV can differ, since a flatter band nearby can outweigh that state.", "The rest of the states lies in shells that aren't named, such as most elements' outer s, or in no orbital, as between the atoms. Most metals' empty p shells aren't projected on, so their neighbours' counts and shares take in part of that weight.", "These states are calculated without spin–orbit coupling, which would split Rb 4p.", "The remaining notes are on the crystal's structure and ground state.", "r²SCAN can choose the wrong magnetic order, or give one to a crystal that really has none."], "caution": "The crystal's structure or ground state is in some doubt; see the notes after the results.", "values": {"filled_shells": {"Rb 4p": {"electrons_per_atom": 5.9, "centre_eV": -11.01, "lower_mark_eV": -11.5, "upper_mark_eV": -10.7}, "Ru 4d": {"electrons_per_atom": 5.4, "centre_eV": -5.05, "lower_mark_eV": -6.1, "upper_mark_eV": -0.7}, "O 2p": {"electrons_per_atom": 5.0, "centre_eV": -2.74, "lower_mark_eV": -5.7, "upper_mark_eV": -0.8}}, "shares_within_0.3_eV_of_the_valence_band_top_percent": {"O 2p": 58, "Ru 4d": 36, "the rest": 6}, "shares_within_0.3_eV_of_the_conduction_band_bottom_percent": {"Ru 4d": 51, "O 2p": 42, "the rest": 8}, "shares_of_the_highest_filled_state_percent": {"O 2p": 59, "Ru 4d": 35, "the rest": 5}, "shares_of_the_lowest_empty_state_percent": {"Ru 4d": 50, "O 2p": 38, "the rest": 11}}, "structure": {"cell": {"a": 11.452, "b": 5.923, "c": 7.807, "beta": 129.66}, "sites": [["Rb", "4c", 0.1187, 0, 0.8322], ["Rb", "4c", 0.1961, 0.5454, 0.6013], ["Ru", "2a", 0, 0.4959, 0], ["O", "2a", 0, 0.1933, 0], ["O", "4c", 0.0711, 0.4989, 0.8285], ["O", "4c", 0.173, 0.6367, 0.228]], "relaxed_in": "r²SCAN", "starting_structure": "a calculated one from the Alexandria database"}, "ground_state": {"method": "r²SCAN", "program": "our DFT code", "energy_above_hull_meV_per_atom": 20, "magnetic_order": "antiferromagnetic"}, "notes_on_the_results": {"notes": ["The highest energy at which Rb 4p holds most of the states is −10.62 eV, and the next band begins 4.40 eV above that.", "The remaining notes are on the crystal's structure and ground state.", "The crystal's relaxation began in space group I4 with 10 atoms in the primitive cell, and didn't keep that symmetry.", "The crystal lies 20 meV per atom above another structure of this formula, one built by analogy with a form of Rb₄WO₅, in space group P-1.", "Without a U, the gap in r²SCAN of a compound with moments on an open d shell can be several times too narrow.", "The ground state leaves out spin–orbit coupling, which is strong on Ru, and can change or remove the moments, and with them the order and any gap."]}, "run_times": {"this_property": ["Our DFT code, r²SCAN single point with density of states (20 atoms, 48 k-points, 486-point k-mesh for the density of states, spin-polarised): 5.0 min on 16 vCPUs (Intel Xeon)."]}}